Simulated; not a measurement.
{"formula": "YIn4Br7", "space_group": "C2/m", "property": "relaxed structure and formation energy", "method": {"name": "r²SCAN+rVV10", "program": "dft", "known_error": "On layered crystals in our tests, it missed measured formation enthalpies by 0.08 eV per atom and volumes by 1.9% on average. Its competing phases and elements may have used any of our builds. Put on one zero, their energies agreed within 0.13 meV per atom in nine of ten, but about one magnetic run in fifty ended in another state."}, "notes": ["A learned potential took the relaxation's first steps, and DFT finished it. No distortion of lower symmetry was looked for, except any that an order of spins or orbitals brings, so the crystal may be unstable against one.", "The hull is built from a list of measured and predicted phases of these elements, in the same method. Most of those were relaxed by a learned potential and then loosely by DFT, which in a few left the potential's cell as it was.", "In our tests the cohesive energies of 22 transition metals missed by 0.4 eV per atom on average, and a compound carries its elements' errors in proportion.", "A label such as In1 counts that element's sites, in the structure's order.", "The formation energy is relative to hcp Y (ferromagnetic in r²SCAN+rVV10, unlike the real metal; the moments lower that metal by about 40 meV per Y atom), fcc In and solid Br₂.", "Our list of phases has no other structure of this formula, so none was compared.", "The gap of a halide in r²SCAN+rVV10 is typically 25 to 35% too narrow, by our tests."], "values": {"formation_energy_eV_per_atom": -1.164, "energy_above_hull_meV_per_atom": 52, "cohesive_energy_eV_per_atom": 3.27, "band_gap_eV": 2.19, "gap_is_direct": false, "least_direct_gap_eV": 2.56, "density_g_per_cm3": 4.59, "volume_Å3_per_atom": 33.42, "magnetic_order": "none", "dimensions_of_bonding": 2, "is_polar": false, "nearest_neighbours_Å": {"Y–Br": 2.75, "In–Br": 2.88}, "neighbours": {"Y": "6 Br (2 at 2.75, 2 at 2.76 and 2 at 2.79 Å) [YBr₆ octahedron]", "In1": "3 Br (1 at 3.07 and 2 at 3.17 Å) [InBr₃, with angles of 77 and 120°; 3 more Br at 3.79 to 3.89 Å]", "In2": "5 Br (1 at 2.88, 2 at 3.32 and 2 at 3.43 Å) and 1 In at 3.30 Å [1 more Br at 3.54 Å]", "Br1": "2 Y at 2.75 Å (180° apart)", "Br2 and Br3": "1 Y at 2.76 to 2.79 Å and 2 In at 3.32 to 3.43 Å", "Br4": "4 In (1 at 2.88, 1 at 3.07 and 2 at 3.17 Å)"}, "lowest_mixture_of_other_formulas": [{"formula": "YIn2Br5", "space_group": "Pnma", "share_of_atoms": 0.667, "formation_energy_eV_per_atom": -1.453, "structure_is_from": "Alexandria"}, {"formula": "InBr", "space_group": "Cmcm", "share_of_atoms": 0.333, "formation_energy_eV_per_atom": -0.741, "structure_is_from": "the Materials Project"}], "energy_above_that_mixture_meV_per_atom": 52}, "structure": {"cell": {"a": 20.14, "b": 5.493, "c": 7.529, "beta": 105.64}, "sites": [["Y", "2a", 0, 0, 0], ["In", "4i", 0.302, 0, 0.7702], ["In", "4i", 0.4204, 0, 0.3653], ["Br", "2b", 0, 0.5, 0], ["Br", "4i", 0.0801, 0, 0.3614], ["Br", "4i", 0.1217, 0, 0.8889], ["Br", "4i", 0.2757, 0, 0.3487]], "relaxed_in": "r²SCAN+rVV10", "before_relaxation": {"source": "a calculated one from the Alexandria database", "space_group": "C2/m", "cell": {"a": 21.675, "b": 5.513, "c": 7.891, "beta": 107.51}, "sites": [["Y", "2a", 0, 0, 0], ["In", "4i", 0.3079, 0, 0.7447], ["In", "4i", 0.4177, 0, 0.366], ["Br", "2b", 0, 0.5, 0], ["Br", "4i", 0.0816, 0, 0.3505], ["Br", "4i", 0.1107, 0, 0.8846], ["Br", "4i", 0.2775, 0, 0.3368]]}}, "notes_on_the_results": {"notes": ["Through its 6 Br, Y shares corners with 2 Y (Y–Br–Y 180°) and 8 In. Through its 3 Br, In1 shares edges with 2 In, and corners with 5 In (In–Br–In 94 to 120°). Through its 5 Br, In2 shares edges with 2 In, and corners with 4 Y and 3 In (In–Br–In 94 to 115°).", "The strongest bonds, judged by their lengths, form layers and chains, and the shortest contact between those is In–Br at 3.32 Å.", "No moments survive from a start with parallel spins.", "The band gap is indirect, from a point near k = (0, 0.44, 0) to the zone-boundary point k = (0, 0, 0.5). The least direct gap lies at the zone-boundary point k = (1, 0, 0). Here k is in the reciprocal axes of the conventional cell."]}, "run_times": {"relaxation_and_ground_state": ["The learned potential PET-MAD, first guess at the structure, which DFT may not use (12 atoms): 15 s on 4 vCPUs (Intel Xeon).", "r²SCAN+rVV10 single point (12 atoms, 24 k-points, spin-polarised): 12 s on 4 vCPUs (Intel Xeon).", "r²SCAN+rVV10 relaxation, 2 runs (12 atoms): 10 s (120 k-points, 2 steps) and 12 s (24 k-points, 8 steps) on 16 vCPUs (Intel Xeon).", "r²SCAN+rVV10 single point with band energies (12 atoms, 24 k-points, bands at 67 k-points): 11 s on 16 vCPUs (Intel Xeon).", "r²SCAN+rVV10 single point with band energies (12 atoms, 24 k-points, bands at 20 k-points): 11 s on 4 vCPUs (Intel Xeon).", "Together these used 11 vCPU-minutes."]}}